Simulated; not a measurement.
{"formula": "La3NiSiS7", "space_group": "P1", "property": "refractive index and optical absorption", "method": {"name": "r²SCAN by independent particles, moved to HSE06's gap, without excitons, local fields, phonons or spin–orbit coupling", "program": "dft", "known_error": "We have no test on magnets, and in our tests on 54 other crystals with direct gaps over 1.2 eV, it missed the refractive index measured below the gap by 3% on average."}, "notes": ["HSE06 can open a false gap in a magnetic chalcogenide, pnictide or intermetallic compound of V, Cr, Fe, Co or Ni that is really a metal, or make a real gap far too wide: in one of our tests three times the measured one.", "The onsets share the error of HSE06's gap. In our tests on 44 magnetic insulators of 3d metals, HSE06 missed the measured gap, mostly an edge of absorption, by 0.7 eV on average, and was usually too wide.", "The remaining notes are on the crystal's structure and ground state.", "r²SCAN can choose the wrong magnetic order, or give one to a crystal that really has none."], "caution": "Some of these results are doubtful; see the notes after them.", "values": {"refractive_index_at_long_wavelengths": 2.4, "electronic_permittivity": 5.78, "refractive_index_at_589_nm": 2.6, "refractive_index_at_589_nm_by_polarisation": {"at 56° from b": 2.53, "at 31° from c": 2.55, "at 16° from a": 2.7}, "birefringence_at_long_wavelengths": 0.031, "birefringence_at_589_nm": 0.165, "abbe_number": null, "onset_of_direct_absorption_at_1_per_μm_eV": 2.23, "onset_above_band_gap_eV": 0.03, "onset_of_direct_absorption_at_10_per_μm_eV": 2.24, "direct_absorption_at_589_nm_per_μm": 0, "efficiency_of_an_ideal_solar_cell_0.5_μm_thick_by_direct_absorption_percent": 8.7}, "structure": {"cell": {"a": 5.832, "b": 10.36, "c": 10.36, "alpha": 60.12, "beta": 89.91, "gamma": 89.92}, "sites": [["La", "1a", 0, 0, 0], ["La", "1a", 0.0001, 0.485, 0.1128], ["La", "1a", 0.0032, 0.8904, 0.594], ["La", "1a", 0.5048, 0.2474, 0.4679], ["La", "1a", 0.5047, 0.3573, 0.8814], ["La", "1a", 0.5053, 0.7705, 0.3597], ["Ni", "1a", 0.0641, 0.1262, 0.2314], ["Ni", "1a", 0.4939, 0.125, 0.2377], ["Si", "1a", 0.4143, 0.7918, 0.9031], ["Si", "1a", 0.9209, 0.4582, 0.5702], ["S", "1a", 0.0179, 0.2064, 0.3947], ["S", "1a", 0.0189, 0.2886, 0.9895], ["S", "1a", 0.0199, 0.8812, 0.3219], ["S", "1a", 0.2768, 0.651, 0.8269], ["S", "1a", 0.2766, 0.7161, 0.1203], ["S", "1a", 0.2777, 0.009, 0.7623], ["S", "1a", 0.2806, 0.4581, 0.5694], ["S", "1a", 0.5136, 0.0416, 0.0755], ["S", "1a", 0.5144, 0.3709, 0.1523], ["S", "1a", 0.5154, 0.9626, 0.4824], ["S", "1a", 0.7749, 0.7916, 0.903], ["S", "1a", 0.7806, 0.5987, 0.6466], ["S", "1a", 0.7824, 0.2409, 0.71], ["S", "1a", 0.7825, 0.5345, 0.353]], "relaxed_in": "r²SCAN", "starting_structure": "a guess, made by putting other elements into another crystal's structure, and relaxing or resizing it with learned potentials"}, "ground_state": {"method": "r²SCAN", "program": "dft", "energy_above_hull_meV_per_atom": 13, "magnetic_order": "antiferromagnetic"}, "notes_on_the_results": {"notes": ["Every transition is moved up by 1.88 eV, which makes the least direct gap 2.23 eV, as in HSE06. The band gap in HSE06 is 2.20 eV, and without phonons nothing is absorbed between the two.", "The transition across r²SCAN's least direct gap is forbidden or nearly so: its Kane energy 2|p|²/m is under 0.01 eV. The first transition at that point whose mean Kane energy is 1 eV or more lies 2.98 eV higher. But absorption is strong just above that gap, so the transition across the least direct gap doesn't describe the edge.", "The polarisations' onsets lie close together: their spread, from where one reaches 1 per μm to where all do, is 0.01 eV.", "Up to 9 eV, the mean ε₂, smoothed by 0.1 eV, has peaks of 1.8 at 3.7 eV and 9.3 at 7.8 eV.", "The mean index rises by 0.0093 from 656 to 486 nm, for an Abbe number of 171.9, which doesn't count, since the crystal absorbs at or near those wavelengths.", "Sunlight (AM1.5G) offers 10.7 mA/cm² above the band gap of 2.20 eV, of which a film 500 nm thick on a mirror, with no reflection at its front, absorbs 5.0. With only the radiative loss of a perfect absorber with that gap, a film's efficiency would be 8.7%. That is as uncertain as the absorption near the edge.", "The shift exceeds the gap that it corrects, so the strength of the absorption near the edge is uncertain. Where that absorption is strong, the index is uncertain too, even at long wavelengths. In a magnet one shift for all transitions is crude, and those within an ion's own shell, which colour many such crystals, are missing. r²SCAN misplaces the f levels of La, so the transitions from or to them are unreliable.", "The remaining notes are on the crystal's structure and ground state.", "The crystal's relaxation began in space group P6_3 with 24 atoms in the primitive cell, and didn't keep that symmetry.", "Without a U, the gap in r²SCAN of a compound with moments on an open d shell can be several times too narrow."]}, "run_times": {"this_property": ["HSE06 single point with band energies (48 atoms, 8 k-points, bands at 4 k-points, spin-polarised): 7.4 min on 32 vCPUs (AMD EPYC).", "r²SCAN single point with independent-particle optics (48 atoms, 180 k-points, 559 bands, k·p interpolation between the k-points, spin-polarised): 31 min on 32 vCPUs (Intel Xeon).", "r²SCAN single point with independent-particle optics (48 atoms, 180 k-points, 1 k-point for the optics, 222 empty bands, spin-polarised): 2.6 h on 32 vCPUs (AMD EPYC).", "Together these used 105 vCPU-hours."]}}